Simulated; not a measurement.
{"formula": "Mg7Al", "space_group": "Fm-3m", "property": "relaxed structure and formation energy", "method": {"name": "r²SCAN", "program": "dft", "known_error": "On alloys and other crystals with few anions or none in our tests, it missed measured formation enthalpies by 0.05 eV per atom and volumes by 1.5% on average. Its competing phases and elements may have used any of our builds. Put on one zero, their energies agreed within 0.13 meV per atom in nine of ten, but about one magnetic run in fifty ended in another state."}, "notes": ["A learned potential took the relaxation's first steps, and DFT finished it. No distortion of lower symmetry was looked for, except any that an order of spins or orbitals brings, so the crystal may be unstable against one.", "The hull is built from a list of measured and predicted phases of these elements, in the same method. Most of those were relaxed by a learned potential and then loosely by DFT, which in a few left the potential's cell as it was.", "The states at the Fermi level are averaged over about 0.1 eV.", "A label such as Mg1 counts that element's sites, in the structure's order.", "The formation energy is relative to hcp Mg and fcc Al."], "values": {"formation_energy_eV_per_atom": 0.03, "energy_above_hull_meV_per_atom": 36, "cohesive_energy_eV_per_atom": 1.92, "band_gap_eV": 0.0, "states_at_fermi_level_per_eV_per_atom": 0.39, "unenhanced_sommerfeld_coefficient_mJ_per_K2_per_mol_of_atoms": 0.92, "density_g_per_cm3": 1.89, "volume_Å3_per_atom": 21.7, "magnetic_order": "none", "dimensions_of_bonding": 3, "is_polar": false, "nearest_neighbours_Å": {"Mg–Al": 3.13, "Mg–Mg": 3.13}, "neighbours": {"Mg1": "12 Mg at 3.13 Å [cuboctahedron]", "Mg2": "10 Mg at 3.13 Å and 2 Al at 3.13 Å [cuboctahedron]", "Al": "12 Mg at 3.13 Å [cuboctahedron]"}, "lowest_mixture_of_other_formulas": [{"formula": "Mg", "share_of_atoms": 0.688}, {"formula": "Mg3Al2", "space_group": "P4_132", "share_of_atoms": 0.312, "formation_energy_eV_per_atom": -0.018, "structure_is_from": "OQMD"}], "energy_above_that_mixture_meV_per_atom": 36}, "structure": {"cell": {"a": 8.855}, "sites": [["Mg", "4a", 0, 0, 0], ["Mg", "24d", 0, 0.25, 0.25], ["Al", "4b", 0.5, 0.5, 0.5]], "relaxed_in": "r²SCAN", "before_relaxation": {"source": "a calculated one from the Alexandria database", "space_group": "Fm-3m", "cell": {"a": 8.907}, "sites": [["Mg", "4a", 0, 0, 0], ["Mg", "24d", 0, 0.25, 0.25], ["Al", "4b", 0.5, 0.5, 0.5]]}}, "notes_on_the_results": {"notes": ["Another structure of this formula, one from the Materials Project in space group P-6m2, lies 15 meV per atom below the crystal. That structure has a formation energy of 0.015 eV per atom and 21.6 Å³ per atom, and is listed with 8 atoms in its primitive cell. On its own mesh of k-points, that structure's gap is zero in r²SCAN.", "No moments survive from a start with parallel spins."]}, "run_times": {"relaxation_and_ground_state": ["The learned potential PET-MAD, first guess at the structure, which DFT may not use (8 atoms): 10 s on 4 vCPUs (Intel Xeon).", "r²SCAN single point, 3 runs (8 atoms): from 4 s (6×6×6 k-mesh, light settings) to 7 s (6×6×6 k-mesh, spin-polarised, light settings) on 4 vCPUs (Intel Xeon), summing to 18 s.", "r²SCAN relaxation, 2 runs (8 atoms, 4 steps): 6 s (6×6×6 k-mesh) and 7 s (8×8×8 k-mesh) on 4 vCPUs (Intel Xeon).", "r²SCAN single point with band energies (8 atoms, 7×7×7 k-mesh, bands at 68 k-points): 7 s on 4 vCPUs (Intel Xeon).", "Together these used 3.2 vCPU-minutes."]}}